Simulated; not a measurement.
{"formula": "TbMnO3", "space_group": "Pnma", "property": "electronic permittivity and Born charges", "method": {"name": "HSE06 perturbation theory, with the ions held, on the structure from r²SCAN+U (U = 1.7 eV on Mn), in its magnetic order", "program": "our DFT code", "known_error": "In our tests of HSE06 on 15 magnetic insulators, beside four in which it gave no value or didn't finish, the electronic permittivity was typically 6% from the measured one, and no crystal's mean error was much over 10%, except in two compounds of Eu, whose values were 20 and 51% too high, but no tested crystal had 4f in the core."}, "notes": ["The indices and the reflectance, at normal incidence, hold well below the gap and above the vibrations, and the polarisability is by Clausius and Mossotti's relation. A single permittivity is a mean over directions, and the single index and the reflectance follow from the mean electronic permittivity. The principal indices are listed lowest first, and the birefringence is their spread.", "Tensors have x along a and y in the plane of a and b, and a Born tensor is that of the atom at its site's listed position, with a row for each direction of the field. An element's sites are numbered in the structure's order.", "The structure's stability wasn't tested in HSE06.", "The remaining notes are on the crystal's structure and ground state.", "Tb is calculated as trivalent, with its 4f electrons held in the core, so their moment and levels are left out. Its PAW file is pslibrary's, regenerated with an added f projector that was set by agreement with VASP.", "Tb's filled 4f level can really lie above the anions' bands, and narrow the gap greatly.", "In our tests on oxides, the gap in r²SCAN with a U missed measured ones by 0.5 eV on average, and was about as often too wide as too narrow.", "r²SCAN+U can choose the wrong magnetic order, or give one to a crystal that really has none."], "caution": "Some of these results are doubtful; see the notes after them.", "structure": {"cell": {"a": 5.844, "b": 7.405, "c": 5.286}, "sites": [["Tb", "4c", 0.0831, 0.25, 0.4817], ["Mn", "4a", 0, 0, 0], ["O", "4c", 0.4632, 0.25, 0.6119], ["O", "8d", 0.1743, 0.5534, 0.7029]], "relaxed_in": "r²SCAN+U (U = 1.7 eV on Mn)", "starting_structure": "a measured one from the Crystallography Open Database"}, "values": {"electronic_permittivity": 4.97, "refractive_index": 2.23, "principal_refractive_indices": [2.194, 2.212, 2.279], "birefringence": 0.085, "reflectance_below_the_gap": 0.145, "electronic_polarisability_Å3_per_formula_unit": 7.77, "electronic_permittivity_tensor": [[4.81, 0, 0], [0, 4.89, 0], [0, 0, 5.19]], "born_charges_e": [{"site": "Tb", "mean": 3.85, "tensor": [[3.75, 0, -0.16], [0, 3.71, 0], [0.62, 0, 4.08]]}, {"site": "Mn", "mean": 3.39, "tensor": [[3.11, -0.29, -0.28], [-0.35, 3.53, -0.27], [-0.04, 0.27, 3.52]]}, {"site": "O1", "mean": -2.37, "tensor": [[-1.85, 0, -0.16], [0, -3.21, 0], [-0.15, 0, -2.05]]}, {"site": "O2", "mean": -2.43, "tensor": [[-2.5, 0.05, 0.55], [0.06, -2.02, 0.05], [0.3, 0.1, -2.77]]}]}, "measured": ["The measured electronic permittivity is 5.07, along a, at 5 K and 300 K, by infrared reflectivity, on a single crystal (Schleck et al., arXiv:1007.4578, 2010). In this crystal's measurements the axes have been renamed where needed, so that they should be the calculated cell's. The papers may name them otherwise.", "The measured electronic permittivity is 5.37, along b, at 5 K and 300 K, by infrared reflectivity, on a single crystal (Schleck et al., arXiv:1007.4578, 2010). In this crystal's measurements the axes have been renamed where needed, so that they should be the calculated cell's. The papers may name them otherwise.", "The measured electronic permittivity is 5.73, along c, at 5 K and 300 K, by infrared reflectivity, on a single crystal (Schleck et al., arXiv:1007.4578, 2010). In this crystal's measurements the axes have been renamed where needed, so that they should be the calculated cell's. The papers may name them otherwise.", "Measured: electronic permittivity 5.07 (orthorhombic distorted perovskite, single crystal, along a, infrared reflectivity).", "Measured: electronic permittivity 5.4 (orthorhombic perovskite, single crystal, along c, fit to infrared reflectivity).", "Measured: electronic permittivity 5.5 (orthorhombic perovskite, single crystal, along b, fit to infrared reflectivity)."], "ground_state": {"method": "r²SCAN+U", "program": "our DFT code", "energy_above_hull_meV_per_atom": 0, "magnetic_order_without_4f_moments": "ferromagnetic"}, "notes_on_the_results": {"notes": ["Where the gap without exact exchange is narrow or closed, as it is here, HSE06's electronic permittivity can be far off.", "The remaining notes are on the crystal's structure and ground state.", "The gap depends on the magnetic order: on the k-points of the final runs in r²SCAN+U, an order with opposed spins at +4.1 meV per Mn has a gap about 0.9 eV wider than the given order's."]}, "run_times": {"this_property": ["Our DFT code, HSE06 single point (20 atoms, 36 k-points, spin-polarised): 3.1 min on 16 vCPUs (AMD EPYC).", "Our DFT code, HSE06 DFPT permittivity and Born charges with their ground state (20 atoms, 36 k-points, 144-point k-mesh for the field's response in a reduced basis, 12-point k-mesh for the exact exchange in that response, spin-polarised): 74 min on 32 vCPUs (AMD EPYC).", "Together these used 40 vCPU-hours."]}}